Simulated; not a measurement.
{"formula": "Na2Mn3Cl8", "space_group": "R-3m", "property": "lattice thermal conductivity", "of": {"temperature_K": 300}, "method": {"name": "the phonons' Boltzmann equation with three-phonon, four-phonon and isotope scattering but none by spins, and wave-like tunnelling between branches, on forces from r²SCAN+U", "program": "The DFT code, phono3py 4.13 and FourPhonon 1.3, with our own scripts for the force constants", "known_error": "In our test of r²SCAN near 300 K on 7 crystals with such strongly damped phonons, it was typically a factor of 1.4 from the measured value, and mostly too low. None of those was a metal or a magnet, or held hydrogen."}, "notes": ["The conductivity is a mean over directions, for the perfect lattice as it is at 0 K, whether or not that survives to this temperature.", "The force constants were fitted to the forces in 46 randomly displaced supercells, with Born charges found by perturbation theory with PBEsol+U, on the crystal as relaxed in that, with a U of 3.9 eV on Mn.", "The forces are those of the antiferromagnetic state that was calculated, at 0 K. Heat that the spins carry is left out, and so is their scattering of phonons. That scattering would lower the lattice's part, above all where the spins are disordered. In our test at 300 K, MnF₂, MnO and MnTe, and NiO and Fe₂O₃ with a U, came out at 0.7 to 1.4 times their measured conductivities, but Cr₂O₃ at 3.4 times.", "The strongest bonds set the cubic forces' share, which says little of a loosely held atom.", "The carriers' medians are weighted by the heat that each mode carries, and that of the free path needn't be the product of the other two. These medians follow whichever modes still carry the heat, so more scattering can raise them.", "Branches are counted from the lowest at each wavevector.", "The phonons' mesh has 729 wavevectors, and a listed mode's share of the heat is that of all its equivalent wavevectors together. The modes nearest Γ also stand for the longer waves that the mesh misses, so their shares, and those of the lowest frequencies, depend on the mesh.", "Tunnelling between branches is in the conductivity, and is left out of the shares of the heat and of the medians.", "An element's sites are numbered in the order in which the structure lists them.", "The heat capacity and the diffusivity too are the vibrations' alone.", "Wavevectors q are in the reciprocal axes of the conventional cell.", "The remaining notes are on the crystal's structure and ground state.", "In our tests on five chlorides and bromides, the gap in r²SCAN with a U was up to 1.5 eV too narrow.", "r²SCAN+U can choose the wrong magnetic order, or give one to a crystal that really has none."], "caution": "Some of these results are doubtful; see the notes after them.", "structure": {"cell": {"a": 7.46, "c": 19.616}, "sites": [["Na", "6c", 0, 0, 0.3418], ["Mn", "9d", 0.5, 0, 0.5], ["Cl", "6c", 0, 0, 0.0952], ["Cl", "18h", 0.1585, 0.8415, 0.2399]], "relaxed_in": "r²SCAN+U (U = 1.7 eV on Mn)", "starting_structure": "a measured one from the Crystallography Open Database"}, "values": {"conductivity_W_per_m_K": 1.5, "conductivity_by_axis_W_per_m_K": {"a": 1.7, "b": 1.7, "c": 1.1}, "isotopically_pure_conductivity_W_per_m_K": 1.5, "conductivity_in_100_nm_grains_W_per_m_K": 1.3, "conductivity_by_axis_within_one_100_nm_grain_W_per_m_K": {"a": 1.4, "b": 1.4, "c": 0.93}, "frequency_below_which_heat_is_carried_in_100_nm_grains_cm-1": {"50%": 46, "90%": 140}, "percent_of_heat_by_the_lowest_three_branches_in_100_nm_grains": 73, "lattice_thermal_diffusivity_mm2_per_s": 0.94, "isochoric_heat_capacity_MJ_per_m3_K": 1.62, "heat_carriers": {"median_free_path_nm": 13, "median_speed_km_per_s": 2.2, "median_lifetime_ps": 5.6, "percent_of_heat_capacity_that_carries_half_the_heat": 1.1}, "frequency_below_which_heat_is_carried_cm-1": {"50%": 41, "90%": 118}, "percent_of_heat_by_frequency_cm-1": {"0 to 20": 17, "20 to 40": 32, "40 to 60": 26, "60 to 80": 8, "80 to 100": 5, "100 to 120": 2, "120 to 140": 2, "140 to 160": 2, "160 to 180": 2, "over 180": 4}, "percent_of_heat_by_branch": {"1": 19, "2": 34, "3": 25, "4": 2, "5": 2, "6": 3, "7 to 39": 14}, "modes_that_carry_the_most_heat": [{"branch": 3, "at": "q = (1/9, 0, 0)", "equivalent_wavevectors": 6, "frequency_cm-1": 25, "speed_km_per_s": 4.3, "lifetime_ps": 26, "percent_of_heat": 7.4}, {"branch": 2, "at": "q = (1/9, 0, 0)", "equivalent_wavevectors": 6, "frequency_cm-1": 14, "speed_km_per_s": 2.3, "lifetime_ps": 59, "percent_of_heat": 5.0}, {"branch": 2, "at": "q = (0, 1/9, 1/3)", "equivalent_wavevectors": 6, "frequency_cm-1": 20, "speed_km_per_s": 2.5, "lifetime_ps": 38, "percent_of_heat": 3.4}, {"branch": 2, "at": "q = (1/9, 0, 1/3)", "equivalent_wavevectors": 6, "frequency_cm-1": 20, "speed_km_per_s": 2.4, "lifetime_ps": 37, "percent_of_heat": 3.1}, {"branch": 3, "at": "q = (0, 0, 1/3)", "equivalent_wavevectors": 2, "frequency_cm-1": 24, "speed_km_per_s": 4.1, "lifetime_ps": 21, "percent_of_heat": 2.0}, {"branch": 3, "at": "q = (1/9, 1/9, 0)", "equivalent_wavevectors": 6, "frequency_cm-1": 41, "speed_km_per_s": 3.8, "lifetime_ps": 9.6, "percent_of_heat": 1.7}, {"branch": 3, "at": "q = (1/9, 1/9, 1/3)", "equivalent_wavevectors": 12, "frequency_cm-1": 44, "speed_km_per_s": 3.6, "lifetime_ps": 5.0, "percent_of_heat": 1.5}, {"branch": 1, "at": "q = (1/9, 1/9, 1/3)", "equivalent_wavevectors": 12, "frequency_cm-1": 24, "speed_km_per_s": 2.4, "lifetime_ps": 12, "percent_of_heat": 1.5}], "heat_capacity_weighted_anharmonic_linewidth_percent_of_frequency": 4.9, "cubic_forces_at_classical_thermal_displacements_percent_of_harmonic": 25, "four_phonon_percent_of_heat_carrying_phonons_scattering": 10, "tunnelling_percent_of_conductivity": 20}, "ground_state": {"method": "r²SCAN+U", "program": "dft", "energy_above_hull_meV_per_atom": 1, "magnetic_order": "antiferromagnetic", "kind_of_order_is_decided_in_this_method": false}, "notes_on_the_results": {"notes": ["The conductivity would be 9% higher without four-phonon scattering, and unchanged in the relaxation-time approximation.", "Our own correction for the longest sound waves, which phono3py's mesh samples poorly, gives 10% of the conductivity.", "The grains' walls are taken to scatter every phonon. The conductivity in grains includes 0.31 W/(m K) of tunnelling, which was calculated again with the walls' scattering added to the modes' widths. The values by axis within one grain include tunnelling.", "Tunnelling isn't calculated again for the mean values without four-phonon scattering and with one isotope of each element, but is held at 0.31 W/(m K).", "By the fitted force constants, the lowest optical mode at Γ is 64 cm⁻¹, moving the atoms mostly perpendicular to c, with 67% of its kinetic energy on Mn and 33% on Cl (33% on Cl2); and the lowest mode of the waves that double the cell, at q = (0, 0, 3/2), is 29 cm⁻¹, moving the atoms mostly perpendicular to c, with 57% of its kinetic energy on Cl (37% on Cl2 and 20% on Cl1) and 43% on Mn. Under 40 cm⁻¹ the fit can be off by tens of cm⁻¹, and can hide a weak instability. A mode can be low because its atoms are heavy, so these shares needn't show which atom is held most loosely.", "At 300 K its phonons are strongly damped. Heat then also shifts their frequencies, which is left out, and can change the value by a third or more.", "A separate calculation of its harmonic spectrum, by frozen waves, found no imaginary mode at its own wavevectors.", "The remaining notes are on the crystal's structure and ground state.", "The magnetic order is undecided, since the lowest states are too close to rank with confidence.", "The gap depends on the order: in r²SCAN+U and on the same k-points, another state, with a net moment of 15.0 μB per formula unit, has a gap that is 0.06 eV narrower."]}, "run_times": {"this_property": ["Drawing of randomly displaced supercells: 3 s on 4 vCPUs (AMD EPYC).", "r²SCAN+U single point, 50 runs (spin-polarised): from 7 s (78 atoms, 1 k-point) to 78 s (130 atoms, 4 k-points) on 16 vCPUs (AMD EPYC), summing to 26 min.", "PBEsol+U single point (26 atoms, 25 k-points, spin-polarised): 15 s on 4 vCPUs (AMD EPYC).", "PBEsol+U single point (26 atoms, 64 k-points, spin-polarised): 9 s on 16 vCPUs (AMD EPYC).", "PBEsol+U relaxation (26 atoms, 25 k-points, spin-polarised, 5 steps): 12 s on 16 vCPUs (AMD EPYC).", "PBEsol+U single point with band energies, 2 runs (26 atoms, 64 k-points, spin-polarised): 12 s (bands at 13 k-points) and 20 s (bands at 26 k-points) on 16 vCPUs (AMD EPYC).", "PBEsol+U DFPT permittivity and Born charges with their ground state (26 atoms, 25 k-points, further k-points of its own for the field's response, spin-polarised): 51 s on 16 vCPUs (AMD EPYC).", "phono3py and FourPhonon, phonon Boltzmann transport with three-phonon scattering and randomly sampled four-phonon processes, after a fit of force constants to given forces (13 atoms, 729 three-phonon q-points): 5.7 min on 16 vCPUs (AMD EPYC).", "Together these used 8.9 vCPU-hours."]}}